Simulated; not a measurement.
{"formula": "Mg4Zn3Sb2O12", "space_group": "C2/c", "property": "relaxed structure and formation energy", "method": {"name": "r²SCAN", "program": "dft", "known_error": "On oxides and halides in our tests, it missed measured formation enthalpies by 0.07 eV per atom and volumes by 1% on average. Its competing phases and elements may have used any of our builds. Put on one zero, their energies agreed within 0.13 meV per atom in nine of ten, but about one magnetic run in fifty ended in another state."}, "notes": ["A learned potential took the relaxation's first steps, and DFT finished it. No distortion of lower symmetry was looked for, except any that an order of spins or orbitals brings, so the crystal may be unstable against one.", "The values with spin–orbit coupling rest on a further run, with no atom moved. All the others leave it out.", "The hull is built from a list of measured and predicted phases of these elements, in the same method. Most of those were relaxed by a learned potential and then loosely by DFT, which in a few left the potential's cell as it was.", "A label such as Mg1 counts that element's sites, in the structure's order.", "Our list of phases has no other structure of this formula, so none was compared.", "The gap of an oxide of Zn, Cd, In or tetravalent Sn in r²SCAN is often half the real one."], "values": {"formation_energy_eV_per_atom": -2.162, "energy_above_hull_meV_per_atom": 2, "cohesive_energy_eV_per_atom": 4.56, "band_gap_eV": 2.5, "gap_is_direct": true, "least_direct_gap_eV": 2.5, "density_g_per_cm3": 5.16, "volume_Å3_per_atom": 11.16, "magnetic_order": "none", "formation_energy_with_spin_orbit_eV_per_atom": -2.158, "band_gap_with_spin_orbit_eV": 2.5, "least_direct_gap_with_spin_orbit_eV": 2.5, "dimensions_of_bonding": 3, "is_polar": false, "nearest_neighbours_Å": {"Zn–O": 1.89, "Sb–O": 1.96, "Mg–O": 1.98}, "neighbours": {"Mg1, Mg2 and Mg3": "6 O at 1.98 to 2.16 Å [MgO₆ octahedron, angles 80 to 100°]", "Zn1": "4 O (2 at 1.98 and 2 at 1.99 Å) [ZnO₄ tetrahedron, angles 105 to 114°]", "Zn2": "4 O at 1.89 to 2.14 Å [ZnO₄ tetrahedron, uneven bonds, angles 104 to 115°]", "Sb": "6 O at 1.96 to 2.07 Å [SbO₆ octahedron, angles 80 to 95°]", "O1": "1 Zn at 1.89 Å and 3 Mg (1 at 1.98, 1 at 2.01 and 1 at 2.02 Å)", "O2": "2 Sb at 2.06 and 2.07 Å, 1 Zn at 2.14 Å and 1 Mg at 2.16 Å", "O3, O4, O5 and O6": "1 Sb at 1.96 to 1.97 Å, 1 Zn at 1.98 to 2.03 Å and 2 Mg at 2.07 to 2.15 Å"}, "shortest_distances_of_other_pairs_Å": {"Mg–Mg": 2.93, "Mg–Sb": 3.0, "Sb–Sb": 3.17, "Mg–Zn": 3.36, "Zn–Sb": 3.4, "Zn–Zn": 3.44}, "lowest_mixture_of_other_formulas": [{"formula": "Mg4Sb2O9", "space_group": "P-3c1", "share_of_atoms": 0.714, "formation_energy_eV_per_atom": -2.375, "structure_is_from": "Alexandria"}, {"formula": "ZnO", "space_group": "P6_3mc", "share_of_atoms": 0.286, "formation_energy_eV_per_atom": -1.636, "structure_is_from": "the Materials Project"}], "energy_above_that_mixture_meV_per_atom": 2}, "structure": {"cell": {"a": 8.561, "b": 8.569, "c": 13.384, "beta": 107.31}, "sites": [["Mg", "4a", 0, 0, 0], ["Mg", "4c", 0.25, 0.25, 0], ["Mg", "8f", 0.0786, 0.2415, 0.1621], ["Zn", "4e", 0, 0.8594, 0.25], ["Zn", "8f", 0.156, 0.3564, 0.5749], ["Sb", "8f", 0.1729, 0.4947, 0.3361], ["O", "8f", 0.0181, 0.2341, 0.0074], ["O", "8f", 0.0737, 0.4924, 0.1757], ["O", "8f", 0.0989, -0.0011, 0.6676], ["O", "8f", 0.1567, 0.2654, 0.3268], ["O", "8f", 0.1766, 0.2751, 0.8364], ["O", "8f", 0.2471, 0.4984, 0.9898]], "relaxed_in": "r²SCAN", "before_relaxation": {"source": "a guess, made by putting other elements into another crystal's structure, and relaxing or resizing it with learned potentials", "space_group": "C2/c", "cell": {"a": 8.575, "b": 8.571, "c": 13.417, "beta": 107.38}, "sites": [["Mg", "4a", 0, 0, 0], ["Mg", "4c", 0.25, 0.25, 0], ["Mg", "8f", 0.0789, 0.2403, 0.162], ["Zn", "4e", 0, 0.8585, 0.25], ["Zn", "8f", 0.1558, 0.3559, 0.574], ["Sb", "8f", 0.1727, 0.4939, 0.3362], ["O", "8f", 0.0185, 0.2343, 0.0075], ["O", "8f", 0.0739, 0.4912, 0.1756], ["O", "8f", 0.0987, 0.0002, 0.6675], ["O", "8f", 0.1566, 0.2636, 0.327], ["O", "8f", 0.1762, 0.2754, 0.8361], ["O", "8f", 0.2477, 0.4988, 0.99]]}}, "notes_on_the_results": {"notes": ["Through their 6 O, Mg1 and Mg2 each share edges with 4 Mg and 2 Sb, and corners with 6 Zn. Through its 6 O, Mg3 shares edges with 3 Mg and 3 Sb, and corners with 6 Zn. Through its 4 O, each Zn shares corners with 8 Mg and 4 Sb. Through its 6 O, Sb shares edges with 5 Mg and 1 Sb, and corners with 6 Zn.", "The formation energy is relative to hcp Mg, hcp Zn, rhombohedral Sb and O₂ molecules.", "The relaxed crystal is itself among the listed phases, one built by analogy with a form of Zn₃Ni₄Sb₂O₁₂.", "No moments survive from a start with parallel spins.", "The band gap is direct, at Γ."]}, "run_times": {"relaxation_and_ground_state": ["The learned potential PET-MAD, first guess at the structure, which DFT may not use (42 atoms): 17 s on 4 vCPUs (AMD EPYC).", "r²SCAN single point, 2 runs (42 atoms): 14 s (24 k-points, spin-polarised) and 16 s (96 k-points) on 16 vCPUs (AMD EPYC).", "r²SCAN single point (42 atoms, 18 k-points): 24 s on 4 vCPUs (AMD EPYC).", "r²SCAN relaxation (42 atoms, 24 k-points, 5 steps): 16 s on 16 vCPUs (AMD EPYC).", "r²SCAN single point with band energies, 2 runs (42 atoms, 24 k-points): 12 s (bands at 13 k-points) and 22 s (bands at 51 k-points) on 16 vCPUs (AMD EPYC).", "r²SCAN+SOC single point with band energies (42 atoms, 18 k-points, bands at 10 k-points): 31 s on 16 vCPUs (AMD EPYC).", "Together these used 32 vCPU-minutes."]}}